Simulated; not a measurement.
{"formula": "TlCu2TaS4", "space_group": "Ama2", "property": "Seebeck coefficient against doping and temperature", "of": {"carriers": "electrons"}, "method": {"name": "Boltzmann equation at a constant relaxation time, on r²SCAN's bands with spin–orbit coupling", "program": "The DFT code and BoltzTraP2 26.3.1", "known_error": "In our only tests with gaps over 1 eV in r²SCAN, on three oxides and TiCoSb, whose gaps reach 2.2 eV, it fell short of all 14 measured coefficients, typically by a third. Our checks add no k-points between the lines that a note describes, so a value can occasionally be off by several times what they show, above all where many bands cross near an edge, as in a supercell."}, "notes": ["Each mass is that of one parabolic band with as many electrons and the same conductivity or Seebeck coefficient.", "The values without an axis are for grains of all orientations side by side.", "While one sign of carrier conducts, the coefficient depends on how the relaxation time changes with energy, and not on its length. The second set of values has scattering in proportion to the density of states, which in doped crystals missed measurements by more, nearly always falling short, and sometimes had the wrong sign.", "Doping only moves the Fermi level in the static crystal's bands, which is crude at 10²¹ per cm³. Phonon drag and polarons are left out, and whether the crystal can be so doped or so heated isn't calculated.", "The remaining notes are on the crystal's structure and ground state.", "r²SCAN puts Cu's and Ag's filled d levels too high, so such a compound's gap is typically 0.6 to 1.1 eV too narrow, and can close.", "With spin–orbit coupling a gap in r²SCAN is usually too narrow, so it needn't be nearer the real one than the gap without."], "structure": {"cell": {"a": 7.418, "b": 18.394, "c": 5.521}, "sites": [["Tl", "4b", 0.25, 0.1815, 0], ["Cu", "4a", 0, 0, 0.2265], ["Cu", "4b", 0.25, 0.394, 0.2084], ["Ta", "4b", 0.25, 0.3885, 0.7079], ["S", "4b", 0.25, 0.2909, 0.4539], ["S", "4b", 0.25, 0.493, 0.4715], ["S", "8c", 0, 0.106, 0.4525]], "relaxed_in": "r²SCAN", "starting_structure": "a measured one from the Crystallography Open Database"}, "values": {"net_doping_per_cm3": [1e+18, 1e+19, 1e+20, 1e+21], "seebeck_coefficient_microvolt_per_K": {"300 K": [-581, -384, -196, -77], "600 K": [-686, -488, -294, -124], "900 K": [-736, -538, -341, -153]}, "seebeck_coefficient_with_scattering_by_density_of_states_microvolt_per_K": {"300 K": [-534, -336, -142, -24], "600 K": [-617, -419, -225, -64], "900 K": [-675, -477, -280, -104]}, "seebeck_coefficient_by_axis_microvolt_per_K": {"a": {"300 K": [-597, -399, -211, -86], "600 K": [-702, -504, -309, -133], "900 K": [-744, -547, -350, -157]}, "b": {"300 K": [-583, -386, -199, -84], "600 K": [-691, -493, -300, -128], "900 K": [-738, -540, -343, -152]}, "c": {"300 K": [-573, -376, -188, -62], "600 K": [-672, -474, -280, -112], "900 K": [-728, -530, -334, -151]}}, "conductivity_over_relaxation_time_1e18_per_ohm_m_s": {"300 K": [0.016, 0.16, 1.5, 12], "600 K": [0.013, 0.13, 1.2, 10], "900 K": [0.01, 0.1, 1.0, 8.7]}, "conductivity_over_relaxation_time_by_axis_1e18_per_ohm_m_s": {"a": {"300 K": [0.0077, 0.077, 0.76, 7.0], "600 K": [0.007, 0.07, 0.69, 6.2], "900 K": [0.006, 0.06, 0.59, 5.3]}, "b": {"300 K": [0.02, 0.2, 1.9, 16], "600 K": [0.017, 0.17, 1.6, 14], "900 K": [0.014, 0.14, 1.3, 12]}, "c": {"300 K": [0.021, 0.2, 1.9, 13], "600 K": [0.015, 0.15, 1.4, 11], "900 K": [0.011, 0.11, 1.1, 9.1]}}, "undoped_seebeck_coefficient_microvolt_per_K": {"900 K": null}, "undoped_seebeck_coefficient_with_scattering_by_density_of_states_microvolt_per_K": {"900 K": -216}, "undoped_seebeck_coefficient_by_axis_microvolt_per_K": {"a": {"900 K": 694}, "b": {"900 K": -957}, "c": {"900 K": -349}}, "undoped_conductivity_over_relaxation_time_1e18_per_ohm_m_s": {"900 K": 0.00022}, "undoped_conductivity_over_relaxation_time_by_axis_1e18_per_ohm_m_s": {"a": {"900 K": 0.00033}, "b": {"900 K": 0.00016}, "c": {"900 K": 0.00018}}, "undoped_carriers_of_each_sign_per_cm3": {"900 K": 1.1e+16}, "fermi_level_above_the_conduction_band_bottom_eV": {"300 K": [-0.12, -0.06, 0.01, 0.14], "600 K": [-0.29, -0.17, -0.05, 0.11], "900 K": [-0.49, -0.32, -0.13, 0.08]}, "conductivity_mass_in_electron_masses": {"300 K": [1.7, 1.8, 1.8, 2.4], "600 K": [2.2, 2.2, 2.3, 2.7], "900 K": [2.7, 2.7, 2.8, 3.2]}, "seebeck_mass_in_electron_masses": {"300 K": [2.0, 2.0, 2.0, 2.7], "600 K": [2.2, 2.2, 2.2, 2.3], "900 K": [2.2, 2.2, 2.2, 2.1]}, "highest_power_factor_over_relaxation_time_1e10_W_per_m_K2_s": {"300 K": 7.1, "600 K": 17, "900 K": 21}, "doping_at_that_power_factor_per_cm3": {"300 K": 8e+20, "600 K": 6e+20, "900 K": 7e+20}, "seebeck_coefficient_at_that_power_factor_microvolt_per_K": {"300 K": -87, "600 K": -157, "900 K": -180}, "with_a_coefficient_of_at_least_100_microvolt_per_K": {"highest_power_factor_over_relaxation_time_1e10_W_per_m_K2_s": {"300 K": 7.0}, "doping_at_that_power_factor_per_cm3": {"300 K": 5e+20}, "seebeck_coefficient_at_that_power_factor_microvolt_per_K": {"300 K": -100}}, "gap_of_these_bands_eV": 1.72}, "ground_state": {"method": "r²SCAN", "program": "dft", "energy_above_hull_meV_per_atom": 0, "magnetic_order": "none"}, "notes_on_the_results": {"notes": ["The bands have a gap of 1.72 eV, against a gap of 1.99 eV without spin–orbit coupling.", "Within 0.3 eV of their bottom, the conduction bands have minima at a point near k = (0, 0.78, 0) (one valley, in one spin–orbit branch), at a point near k = (0.5, 0.94, 0.06) (one valley, in one spin–orbit branch, 0.15 eV higher) and at the zone-boundary point k = (0, 0.5, 0.5) (2 valleys, in one spin–orbit branch, 0.16 eV higher). Here k is in the reciprocal axes of the conventional cell. Valleys with a barrier of under 15 meV between them count as one. Where the coupling parts the spins, a valley that is named for a point may lie beside it. Where two bands cross, the interpolation can make the crossing look like a valley.", "The sums count the calculated bands' states within 1.2 eV of the band edges, with BoltzTraP2's limit on the Fermi function's argument (fd._FD_XMAX) set to 60. For the second set, our script finds the mean squared velocity at each energy in bins of 0.005 meV, on up to eight randomly shifted k-meshes.", "BoltzTraP2 interpolated the bands from 286 k-points that symmetry leaves distinct, and misses further points near the edges by about 3 meV. The crystal's lattice planes lie up to 9.2 Å apart, so each k-point near a band edge was put on a line of 12 across the zone, at right angles to those planes. As a check, the sums were repeated with lines of half as many, and with a Fourier series that is smoother from one line to the next, each time with other random shifts. That changes the given tables of Seebeck coefficients and conductivities by 5% or less, with a coefficient's size taken as at least 86 μV/K and at most 500. Any that it changes by over 5%, or doesn't give, is null, as is an axis's coefficient wherever its conductivity is. So is any mass or power factor that rests on one, or itself changes by over 10%, or whose best doping isn't settled.", "The undoped values hang on the gap, and the coefficient above all on the assumption that electrons and holes have the same relaxation time. At 900 K they hold only for a perfect crystal, since a real one's defects can outnumber so few carriers. At 300 and 600 K so few carriers cross the gap that they aren't given.", "The highest power factor is sought among the dopings of 10¹⁷ to 10²¹ per cm³ that give the coefficient the carriers' own sign, and leave the Fermi level within 0.5 eV of the gap. At 300 K its coefficient is under 100 μV/K in size, so the carriers' own conduction of heat would leave a poor thermoelectric."]}, "run_times": {"this_property": ["r²SCAN+SOC single point with band energies, 3 runs (16 atoms, 24 k-points): from 20 s (bands at 30 k-points) to 3.0 min (bands at 117 k-points) on 16 vCPUs, summing to 3.9 min.", "r²SCAN+SOC single point with band energies (16 atoms, 24 k-points, bands at 176 k-points): 5.5 min on 16 vCPUs (Intel Xeon).", "BoltzTraP2, band interpolation and Boltzmann transport, 3 runs (16 atoms, 32 bands): from 38 s to 42 s (both of those: 286 irreducible k-points) on 4 vCPUs (Intel Xeon), summing to 2.0 min.", "BoltzTraP2, band interpolation and search for valleys (16 atoms, 32 bands, 116 irreducible k-points): 3 s on 4 vCPUs (Intel Xeon).", "Together these used 2.6 vCPU-hours."]}}